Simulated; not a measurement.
{"formula": "RbBiSiS4", "space_group": "P2_1/c", "property": "Seebeck coefficient against doping and temperature", "of": {"carriers": "electrons"}, "method": {"name": "Boltzmann equation at a constant relaxation time, on HSE06's bands with spin–orbit coupling, as our own script fitted them to its levels and r²SCAN's", "program": "The DFT code and BoltzTraP2 26.3.1", "known_error": "In our only tests with gaps over 1 eV in r²SCAN, on three oxides and TiCoSb, whose gaps reach 2.2 eV, it fell short of all 14 measured coefficients, typically by a third. Our checks add no k-points between the lines that a note describes, so a value can occasionally be off by several times what they show, above all where many bands cross near an edge, as in a supercell."}, "notes": ["Each mass is that of one parabolic band with as many electrons and the same conductivity or Seebeck coefficient.", "While one sign of carrier conducts, the coefficient depends on how the relaxation time changes with energy, and not on its length. The second set of values has scattering in proportion to the density of states, which in doped crystals missed measurements by more, nearly always falling short, and sometimes had the wrong sign.", "The highest power factor is sought among the dopings of 10¹⁷ to 10²¹ per cm³ that give the coefficient the carriers' own sign, and leave the Fermi level within 0.5 eV of the gap.", "Doping only moves the Fermi level in the static crystal's bands, which is crude at 10²¹ per cm³. Phonon drag and polarons are left out, and whether the crystal can be so doped or so heated isn't calculated.", "The remaining notes are on the crystal's structure and ground state.", "Without spin–orbit coupling, the gap in r²SCAN+rVV10 of a compound of Pb, Bi or Po can be far wider than the real one, as it is in PbTe and Bi₂Te₃.", "With spin–orbit coupling a gap in r²SCAN+rVV10 is usually too narrow, so it needn't be nearer the real one than the gap without."], "caution": "Some of these results are doubtful; see the notes after them.", "values": {"net_doping_per_cm3": [1e+18, 1e+19, 1e+20, 1e+21], "seebeck_coefficient_microvolt_per_K": {"300 K": [-546, -348, -161, -25], "600 K": [-619, -421, -226, -55], "900 K": [-659, -460, -263, -78]}, "seebeck_coefficient_with_scattering_by_density_of_states_microvolt_per_K": {"300 K": [-511, -315, -133, 16], "600 K": [-582, -384, -189, -10], "900 K": [-619, -421, -223, -35]}, "seebeck_coefficient_by_axis_microvolt_per_K": {"best conducting": {"300 K": [-541, -344, -156, -36], "600 K": [-611, -413, -216, -70], "900 K": [-646, -448, -278, -93]}, "second": {"300 K": [-560, -362, -171, -12], "600 K": [-633, -435, -238, -37], "900 K": [-673, -475, -250, -60]}, "third": {"300 K": [-453, -255, -69, null], "600 K": [-523, -324, -128, null], "900 K": [-568, -370, null, null]}}, "conductivity_over_relaxation_time_1e18_per_ohm_m_s": {"300 K": [0.019, 0.19, 1.8, 13], "600 K": [0.017, 0.17, 1.7, 12], "900 K": [0.015, 0.15, 1.4, 10]}, "conductivity_over_relaxation_time_by_axis_1e18_per_ohm_m_s": {"best conducting": {"300 K": [0.031, 0.31, 3.0, 21], "600 K": [0.027, 0.27, 2.6, 19], "900 K": [0.022, 0.22, 2.1, 17]}, "second": {"300 K": [0.023, 0.23, 2.4, 18], "600 K": [0.024, 0.24, 2.4, 16], "900 K": [0.022, 0.22, 2.1, 13]}, "third": {"300 K": [0.0021, 0.019, 0.11, null], "600 K": [0.00089, 0.0086, 0.064, null], "900 K": [0.00049, 0.0048, null, null]}}, "fermi_level_above_the_conduction_band_bottom_eV": {"300 K": [-0.1, -0.04, 0.04, 0.23], "600 K": [-0.26, -0.14, 0.0, 0.21], "900 K": [-0.43, -0.25, -0.06, 0.19]}, "conductivity_mass_in_electron_masses": {"300 K": [1.5, 1.5, 1.5, 2.2], "600 K": [1.6, 1.6, 1.7, 2.4], "900 K": [1.9, 1.9, 2.0, 2.8]}, "seebeck_mass_in_electron_masses": {"300 K": [1.5, 1.5, 1.5, 0.84], "600 K": [1.3, 1.3, 1.3, 0.93], "900 K": [1.2, 1.2, 1.2, 0.91]}, "highest_power_factor_over_relaxation_time_1e10_W_per_m_K2_s": {"300 K": 4.8, "600 K": 9.3, "900 K": 12}, "doping_at_that_power_factor_per_cm3": {"300 K": 1e+20, "600 K": 2e+20, "900 K": 3e+20}, "seebeck_coefficient_at_that_power_factor_microvolt_per_K": {"300 K": -149, "600 K": -172, "900 K": -183}, "gap_of_these_bands_eV": 2.23}, "structure": {"cell": {"a": 6.47, "b": 6.731, "c": 17.745, "beta": 108.33}, "sites": [["Rb", "4e", 0.219, 0.2534, 0.4655], ["Bi", "4e", 0.2617, 0.2051, 0.2226], ["Si", "4e", 0.2971, 0.7304, 0.8412], ["S", "4e", 0.0944, 0.7555, 0.414], ["S", "4e", 0.0978, 0.685, 0.7205], ["S", "4e", 0.4775, 0.5065, 0.1351], ["S", "4e", 0.4914, 0.509, 0.3557]], "relaxed_in": "r²SCAN+rVV10", "starting_structure": "a measured one from the Crystallography Open Database"}, "ground_state": {"method": "r²SCAN+rVV10", "program": "dft", "energy_above_hull_meV_per_atom": 0, "magnetic_order": "none"}, "notes_on_the_results": {"notes": ["The bands are r²SCAN's, corrected by a fit to HSE06's own levels at 34 k-points. Near the edges the fit misses a point that is left out of it by about 3 meV, on average.", "The bands have a gap of 2.23 eV, against a gap of 1.85 eV in r²SCAN with spin–orbit coupling.", "The sums count the calculated bands' states within 1.2 eV of the band edges, with BoltzTraP2's limit on the Fermi function's argument (fd._FD_XMAX) set to 60. For the second set, our script finds the mean squared velocity at each energy in bins of 0.005 meV, on up to eight randomly shifted k-meshes.", "BoltzTraP2 interpolated the bands from 590 k-points that symmetry leaves distinct, and misses further points near the edges by about 2 meV. The crystal's lattice planes lie up to 16.8 Å apart, so each k-point near a band edge was put on a line of 16 across the zone, at right angles to those planes. As a check, the sums were repeated with lines of half as many, and with a Fourier series that is smoother from one line to the next, each time with other random shifts. That changes the given tables of Seebeck coefficients and conductivities by 3% or less, with a coefficient's size taken as at least 86 μV/K and at most 500. The values along an axis are null wherever it conducts under 2% as well as the best, since the fit's errors of a few meV can exceed the bands' own dispersion along it.", "The values without an axis are for grains of all orientations side by side. In so low a symmetry the axes are the conductivity's principal ones, which are found anew at each doping and temperature. It can conduct under 5% as well along the third as it does at best, so the coefficient there is of little use."]}, "run_times": {"this_property": ["r²SCAN single point (28 atoms, 18 k-points): 25 s on 4 vCPUs (AMD EPYC).", "r²SCAN single point (28 atoms, 60 k-points): 14 s on 16 vCPUs (AMD EPYC).", "r²SCAN single point with band energies, 3 runs (28 atoms, 18 k-points): from 12 s (bands at 15 k-points) to 27 s (bands at 58 k-points) on 16 vCPUs (AMD EPYC), summing to 53 s.", "r²SCAN+SOC single point with band energies, 7 runs (28 atoms, 18 k-points): from 30 s (bands at 4 k-points) to 2.4 min (bands at 71 k-points) on 16 vCPUs (Intel Xeon), summing to 8.6 min.", "Gaussian-process model of a hybrid's correction to the bands, 3 runs: 1 to 2 s each on 4 vCPUs (AMD EPYC), summing to 5 s.", "HSE06+SOC single point with band energies, 5 runs (28 atoms, 9 k-points, bands at 6 k-points, light settings): 2.6 to 3.3 min each on 32 vCPUs (Intel Xeon), summing to 14 min.", "r²SCAN+SOC single point with band energies, 7 runs (28 atoms, 18 k-points): from 2.2 min (bands at 63 k-points) to 2.7 min (bands at 64 k-points) on 16 vCPUs (Intel Xeon), summing to 17 min.", "BoltzTraP2, band interpolation and Boltzmann transport, 3 runs (28 atoms, 22 bands): from 15 s (302 irreducible k-points) to 22 s (590 irreducible k-points) on 4 vCPUs (AMD EPYC), summing to 57 s.", "Together these used 15 vCPU-hours."]}}